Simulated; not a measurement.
{"formula": "MnCu3", "space_group": "I4/mmm", "property": "orbital make-up of the electronic states", "method": {"name": "r²SCAN, with Löwdin's projections of the states", "program": "our DFT code", "known_error": "In our tests on 61 crystals, our DFT code and VASP agreed within 0.05 eV on a centre and 1 point on a share nine times in ten, but another choice of orbitals often changes a share by 10 to 60% of itself, and typically moves a centre by 0.1 eV, or by 0.3 for an early metal's d and 0.7 for a metal's p."}, "notes": ["Our DFT code projects the states on free atoms' orbitals, made orthogonal by Löwdin's method, and our own script averages over energy, so counts and shares are approximate.", "A shell's centre is the mean energy of the middle 80% of its filled states, over all its element's atoms, and its marks are the means around their 10% and 90% points. Its count includes its share of the bonds, so a formally empty shell has one too.", "Energies are from the Fermi level, and states are counted down to −12 eV. A shell may have gaps between its marks, so its centre is a mean and needn't be a level. Weight in a distant band can pull a mark far out, and the centre too.", "Densities of states are of both spins, and are converged to about 5%, except beside narrow peaks and in dips. Those at the Fermi level are averaged over about 0.1 eV, so beside a steep edge they take in its tail.", "The remaining notes are on the crystal's structure and ground state.", "r²SCAN can give a metal moments that are too large, or that the real one lacks, and can choose the wrong order."], "caution": "Some of these results are doubtful; see the notes after them.", "structure": {"cell": {"a": 3.641, "c": 7.394}, "sites": [["Mn", "2a", 0, 0, 0], ["Cu", "2b", 0, 0, 0.5], ["Cu", "4d", 0, 0.5, 0.25]], "relaxed_in": "r²SCAN", "starting_structure": "a calculated one from the Alexandria database"}, "values": {"filled_shells": {"Mn 3d": {"electrons_per_atom": 5.6, "centre_eV": -3.27, "lower_mark_eV": -5.1, "upper_mark_eV": -1.5}, "Cu 3d": {"electrons_per_atom": 9.8, "centre_eV": -3.27, "lower_mark_eV": -4.7, "upper_mark_eV": -2.1}}, "states_at_the_fermi_level_per_eV_per_atom": 0.31, "mean_states_per_eV_per_atom_in_ranges_from_the_fermi_level": {"−1.5 to 0 eV": 0.35, "−0.3 to 0 eV": 0.32, "0 to 0.3 eV": 0.31, "0 to 1.5 eV": 0.44}, "shares_at_the_fermi_level_percent": {"Mn 3d": 24, "Cu 3d": 20, "the rest": 56}, "states_at_the_fermi_level_per_eV_per_atom_of_its_element": {"Mn 3d": 0.3, "Cu 3d": 0.083}}, "ground_state": {"method": "r²SCAN", "program": "our DFT code", "energy_above_hull_meV_per_atom": 12, "magnetic_order": "ferromagnetic"}, "notes_on_the_results": {"notes": ["Within 1.5 eV of the Fermi level the density of states, per eV and atom and averaged over about 0.1 eV, is highest (0.59) at the upper end of that range. Within 1.5 eV of the Fermi level it is lowest (0.31) at +0.15 eV.", "The rest of the states lies in shells that aren't named, such as most elements' outer s, or in no orbital, as between the atoms. At the Fermi level it is so large that the named shells are a poor description. Most metals' empty p shells aren't projected on, so their neighbours' counts and shares take in part of that weight."]}, "run_times": {"this_property": ["Our DFT code, r²SCAN single point with density of states (4 atoms, 11×11×11 k-mesh, 20×20×20 k-mesh for the density of states, spin-polarised): 15 s on 16 vCPUs (AMD EPYC)."]}}